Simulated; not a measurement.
{"formula": "CeB2C2", "space_group": "P4/mbm", "property": "plasma frequency and Fermi velocity", "method": {"name": "r²SCAN", "program": "The DFT code and BoltzTraP2 26.3.1", "known_error": "In our tests on 28 metals, its plasma frequencies missed the measured ones by 13% in the median and were mostly too high, most of all in the magnets Fe and FeSn, at 1.7 and 2.6 times the measured."}, "notes": ["BoltzTraP2 interpolated the bands from 2450 irreducible k-points. The sums over the Fermi surface are at 300 K, without spin–orbit coupling, averaged over magnetic domains. The plasma frequency is Drude's, unscreened. All electrons are taken to have one mean free path λ, which isn't calculated. Correlations that make electrons heavier are left out.", "These are the figures of the magnetic order that is given, and can change much with that order.", "Where Ce's 4f states lie at the Fermi level, their correlation can make the real velocity and plasma frequency far lower.", "The remaining notes are on the crystal's structure and ground state.", "r²SCAN leaves the 4f electron of trivalent Ce at the Fermi level, which can make an insulator a metal. A partly filled 4f shell has several states in r²SCAN, and a calculation can end in one that is up to 0.1 eV per atom above the lowest.", "r²SCAN can give a metal moments that are too large, or that the real one lacks, and can choose the wrong order."], "caution": "The crystal's structure or ground state is in some doubt; see the notes after the results.", "structure": {"cell": {"a": 5.375, "c": 3.84}, "sites": [["Ce", "2a", 0, 0, 0], ["B", "4h", 0.1372, 0.6372, 0.5], ["C", "4h", 0.3385, 0.8385, 0.5]], "relaxed_in": "r²SCAN", "starting_structure": "a measured one from the Crystallography Open Database"}, "values": {"plasma_frequency_eV": 3.24, "rms_fermi_velocity_1e5_m_per_s": 3.4, "resistivity_times_mean_free_path_1e-16_ohm_m2": 19.4, "lowest_plasma_frequency_eV": 2.34, "highest_plasma_frequency_eV": 3.61, "resistivity_times_mean_free_path_along_best_axis_1e-16_ohm_m2": 17.1, "resistivity_times_mean_free_path_along_worst_axis_1e-16_ohm_m2": 26.7}, "ground_state": {"method": "r²SCAN", "program": "dft", "energy_above_hull_meV_per_atom": 0, "magnetic_order": "antiferromagnetic", "kind_of_order_is_decided_in_this_method": false}, "notes_on_the_results": {"notes": ["The plasma frequency is 3.61 eV in the ab plane and 2.34 along c, with a root mean square of 3.24. On their own k-mesh, these sums have 0.38 states per eV and atom at the Fermi level.", "The resistivity times λ is 17.1 × 10⁻¹⁶ Ω m² in the ab plane and 26.7 along c, with a harmonic mean of 19.4.", "The remaining notes are on the crystal's structure and ground state.", "The magnetic order is undecided, since the lowest states are too close to rank with confidence."]}, "run_times": {"this_property": ["r²SCAN single point with band energies, 6 runs (10 atoms, 784 k-points, spin-polarised): from 1.8 min (bands at 320 k-points) to 2.5 min (bands at 1,225 k-points) on 16 vCPUs (AMD EPYC), summing to 13 min.", "BoltzTraP2, band interpolation and Boltzmann transport, 3 runs (10 atoms, 8 bands): from 5 s (326 irreducible k-points) to 26 s (2,450 irreducible k-points) on 4 vCPUs (AMD EPYC), summing to 39 s.", "Together these used 3.4 vCPU-hours."]}}